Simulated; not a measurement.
{"formula": "La2Co2Ni", "space_group": "C2/m", "property": "Bader charges", "method": {"name": "r²SCAN, with Bader's analysis of the density", "program": "our DFT code", "known_error": "In our tests on over 100 crystals, our DFT code's and VASP's mean charges of an element differed by 0.01 e in the median, and by about 0.3 e at most, in perchlorates, where our DFT code's match a calculation with all the electrons."}, "notes": ["Sites are numbered by element in the order of the structure's list, and are given only where an element's atoms differ by 0.05 e or more.", "A Bader charge is not an oxidation state: in a salt it's usually smaller, and in an alloy it also counts how the atoms share the space.", "Our own script averages the atoms' charges, and gives any maximum of the density on a bond between two like atoms of a non-metal or metalloid to those atoms.", "Electrons between the atoms, as in an electride, count as an atom's unless the density has a maximum there.", "The remaining notes are on the crystal's structure and ground state.", "r²SCAN puts the magnetic metals Cr, Fe and Co too low in energy beside many of their compounds, so one that has been made can seem unstable, most of all where that element is among its competing phases.", "r²SCAN can give a metal moments that are too large, or that the real one lacks, and can choose the wrong order."], "caution": "The crystal's structure or ground state is in some doubt; see the notes after the results.", "structure": {"cell": {"a": 10.149, "b": 4.728, "c": 9.118, "beta": 116.57}, "sites": [["La", "4i", 0.3069, 0, 0.8987], ["La", "4i", 0.3189, 0, 0.4138], ["Co", "8j", 0.0014, 0.2469, 0.2383], ["Ni", "2a", 0, 0, 0], ["Ni", "2c", 0, 0, 0.5]], "relaxed_in": "r²SCAN", "starting_structure": "a calculated one from the Alexandria database"}, "values": {"mean_charges_e": {"La": 1.12, "Co": -0.7, "Ni": -0.83}, "charges_of_unlike_sites_e": {"La1": 1.15, "La2": 1.08, "Ni1": -0.78, "Ni2": -0.88}, "mean_basin_volumes_Å3": {"La": 22.5, "Co": 17.4, "Ni": 18.1}}, "ground_state": {"method": "r²SCAN", "program": "our DFT code", "energy_above_hull_meV_per_atom": 68, "magnetic_order": "antiferromagnetic"}, "notes_on_the_results": {"notes": ["The remaining notes are on the crystal's structure and ground state.", "The crystal's relaxation began in space group C2/m with 5 atoms in the primitive cell, and didn't keep that symmetry.", "The pattern of the opposed spins is in doubt, since the order that was lowest in rougher runs seems to lack a change of structure by which the ground state gained."]}, "run_times": {"this_property": ["Our DFT code, r²SCAN single point with Bader charges (20 atoms, 256 k-points, spin-polarised): 5.0 min on 16 vCPUs (AMD EPYC)."]}}